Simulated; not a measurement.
{"formula": "RhF3", "space_group": "R-3c", "property": "lattice thermal conductivity", "of": {"temperature_K": 600}, "method": {"name": "the phonons' Boltzmann equation with three-phonon, four-phonon and isotope scattering, and wave-like tunnelling between branches, on forces from r²SCAN", "program": "The DFT code, phono3py 4.13 and FourPhonon 1.3, with our own scripts for the force constants", "known_error": "In our test of r²SCAN near 300 K on 7 crystals with such strongly damped phonons, it was typically a factor of 1.4 from the measured value, and mostly too low."}, "notes": ["The conductivity is a mean over directions, for the perfect lattice as it is at 0 K, whether or not that survives to this temperature.", "The force constants were fitted to the forces in 108 randomly displaced supercells, with Born charges found by perturbation theory with r²SCAN.", "The strongest bonds set the cubic forces' share, which says little of a loosely held atom.", "The carriers' medians are weighted by the heat that each mode carries, and that of the free path needn't be the product of the other two. These medians follow whichever modes still carry the heat, so more scattering can raise them.", "Branches are counted from the lowest at each wavevector.", "The phonons' mesh has 1,089 wavevectors, and a listed mode's share of the heat is that of all its equivalent wavevectors together. The modes nearest Γ also stand for the longer waves that the mesh misses, so their shares, and those of the lowest frequencies, depend on the mesh. The four-phonon rates are sampled at random, so the lifetime and share of a mode that is scattered mostly that way can be far off.", "Tunnelling between branches is in the conductivity, and is left out of the shares of the heat and of the medians.", "The grains' walls are taken to scatter every phonon. The values by axis within one grain have the bulk crystal's tunnelling.", "Wavevectors q are in the reciprocal axes of the conventional cell.", "The remaining notes are on the crystal's structure and ground state.", "In our tests on compounds of Rh, Ir, Pd, Pt or Au with oxygen or a halogen, the gap in r²SCAN was typically 30 to 50% narrower than HSE06's, which may itself be too wide."], "caution": "Some of these results are doubtful; see the notes after them.", "structure": {"cell": {"a": 4.884, "c": 13.603}, "sites": [["Rh", "6b", 0, 0, 0], ["F", "18e", 0.3344, 0, 0.25]], "relaxed_in": "r²SCAN", "starting_structure": "a measured one from the Crystallography Open Database"}, "values": {"conductivity_W_per_m_K": 11, "conductivity_by_axis_W_per_m_K": {"a": 9.6, "b": 9.6, "c": 15}, "isotopically_pure_conductivity_W_per_m_K": 11, "conductivity_in_100_nm_grains_W_per_m_K": 8.5, "conductivity_by_axis_within_one_100_nm_grain_W_per_m_K": {"a": 7.2, "b": 7.2, "c": 11}, "frequency_below_which_heat_is_carried_in_100_nm_grains_cm-1": {"50%": 93, "90%": 183}, "percent_of_heat_by_the_lowest_three_branches_in_100_nm_grains": 83, "lattice_thermal_diffusivity_mm2_per_s": 3.4, "isochoric_heat_capacity_MJ_per_m3_K": 3.32, "heat_carriers": {"median_free_path_nm": 28, "median_speed_km_per_s": 3.6, "median_lifetime_ps": 6.9, "percent_of_heat_capacity_that_carries_half_the_heat": 2.2}, "frequency_below_which_heat_is_carried_cm-1": {"50%": 81, "90%": 165}, "percent_of_heat_by_frequency_cm-1": {"0 to 25": 6, "25 to 50": 18, "50 to 75": 19, "75 to 100": 23, "100 to 125": 15, "125 to 150": 6, "150 to 175": 3, "175 to 200": 2, "200 to 225": 2, "over 225": 4}, "percent_of_heat_by_branch": {"1": 33, "2": 32, "3": 23, "4": 1, "5": 2, "6": 2, "7 to 24": 7}, "modes_that_carry_the_most_heat": [{"branch": 3, "at": "q = (1/11, 0, 0)", "equivalent_wavevectors": 6, "frequency_cm-1": 34, "speed_km_per_s": 5.5, "lifetime_ps": 27, "percent_of_heat": 3.0}, {"branch": 1, "at": "q = (1/11, 0, 0)", "equivalent_wavevectors": 6, "frequency_cm-1": 20, "speed_km_per_s": 3.4, "lifetime_ps": 62, "percent_of_heat": 2.6}, {"branch": 2, "at": "q = (1/11, 0, 0)", "equivalent_wavevectors": 6, "frequency_cm-1": 21, "speed_km_per_s": 3.9, "lifetime_ps": 43, "percent_of_heat": 2.4}, {"branch": 2, "at": "q = (1/11, 1/11, 1/3)", "equivalent_wavevectors": 12, "frequency_cm-1": 41, "speed_km_per_s": 4.1, "lifetime_ps": 19, "percent_of_heat": 1.8}, {"branch": 2, "at": "q = (0, 1/11, 1/3)", "equivalent_wavevectors": 6, "frequency_cm-1": 27, "speed_km_per_s": 3.2, "lifetime_ps": 41, "percent_of_heat": 1.5}, {"branch": 1, "at": "q = (1/11, 1/11, 1/3)", "equivalent_wavevectors": 12, "frequency_cm-1": 36, "speed_km_per_s": 3.3, "lifetime_ps": 25, "percent_of_heat": 1.4}, {"branch": 3, "at": "q = (1/11, 1/11, 1/3)", "equivalent_wavevectors": 12, "frequency_cm-1": 79, "speed_km_per_s": 5.7, "lifetime_ps": 6.8, "percent_of_heat": 1.2}, {"branch": 1, "at": "q = (0, 1/11, 1/3)", "equivalent_wavevectors": 6, "frequency_cm-1": 25, "speed_km_per_s": 2.9, "lifetime_ps": 37, "percent_of_heat": 1.1}], "heat_capacity_weighted_anharmonic_linewidth_percent_of_frequency": 4.1, "cubic_forces_at_classical_thermal_displacements_percent_of_harmonic": 23, "four_phonon_percent_of_heat_carrying_phonons_scattering": 18, "tunnelling_percent_of_conductivity": 5}, "ground_state": {"method": "r²SCAN", "program": "dft", "energy_above_hull_meV_per_atom": 0, "magnetic_order": "none"}, "notes_on_the_results": {"notes": ["The conductivity would be 24% higher without four-phonon scattering, and 1% lower in the relaxation-time approximation.", "Our own correction for the longest sound waves, which phono3py's mesh samples poorly, gives 7% of the conductivity.", "Tunnelling isn't calculated again for the mean values without four-phonon scattering, with one isotope of each element and in grains, but is held at 0.56 W/(m K).", "By the fitted force constants, the lowest optical mode at Γ is 180 cm⁻¹, with 100% of its kinetic energy on F; and the lowest mode of the waves that double the cell, at q = (0, 1/2, 1), is 99 cm⁻¹, with 72% of its kinetic energy on Rh and 28% on F.", "At 600 K its phonons are strongly damped. Heat then also shifts their frequencies, which is left out, and can change the value by a third or more.", "A separate calculation of its harmonic spectrum, by frozen waves, found no imaginary mode at its own wavevectors."]}, "run_times": {"this_property": ["Drawing of randomly displaced supercells: 2 s on 4 vCPUs (AMD EPYC).", "r²SCAN single point, 92 runs: from 10 s (24 atoms, 18 k-points) to 28 s (40 atoms, 12 k-points) on 4 vCPUs (AMD EPYC), summing to 26 min.", "r²SCAN single point, 20 runs: from 8 s (40 atoms, 16 k-points) to 20 s (40 atoms, 36 k-points) on 16 vCPUs (AMD EPYC), summing to 3.7 min.", "r²SCAN DFPT permittivity and Born charges with their ground state (8 atoms, 196 k-points, further k-points of its own for the field's response): 9 s on 16 vCPUs (AMD EPYC).", "phono3py and FourPhonon, phonon Boltzmann transport with three-phonon scattering and randomly sampled four-phonon processes, after a fit of force constants to given forces (8 atoms, 1,089 three-phonon q-points): 2.5 min on 16 vCPUs (Intel Xeon).", "Together these used 3.4 vCPU-hours."]}}